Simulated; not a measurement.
{"formula": "AlF3", "space_group": "R-3c", "property": "pair of antisites", "of": {"defect": "Al and F on each other's sites", "ends_as": "another defect, in which an exchanged atom lies far from the site that it was given", "charge": 0}, "method": {"name": "r²SCAN supercell, relaxed in a fixed cell", "program": "dft", "known_error": "It wasn't checked against measurement; in seven tests a larger cell changed it by up to 0.34 eV, and may change it by more where the two atoms aren't neighbours or leave their sites."}, "notes": ["Two nearby atoms of unlike elements, from among Al and F, were exchanged in a supercell of 96 atoms that repeats every 10.1 Å, and all atoms were relaxed in the fixed cell.", "Only the neutral defect was calculated, though in a crystal with a gap a charged one may cost less.", "The remaining notes are on the crystal's structure and ground state.", "The gap of a halide in r²SCAN is typically 25 to 35% too narrow, by our tests."], "caution": "Some of these results are doubtful; see the notes after them.", "values": {"energy_to_exchange_two_nearby_atoms_eV": 8.05}, "structure": {"cell": {"a": 4.883, "c": 12.482}, "sites": [["Al", "6b", 0, 0, 0], ["F", "18e", 0.4134, 0, 0.25]], "relaxed_in": "r²SCAN", "starting_structure": "a measured one from the Crystallography Open Database"}, "ground_state": {"method": "r²SCAN", "program": "dft", "energy_above_hull_meV_per_atom": 0, "magnetic_order": "none"}, "notes_on_the_results": {"notes": ["The cheapest pair that stays exchanged is Al–F (4.15 Å), whose exchange takes 8.05 eV.", "The exchanged F ends 2.1 Å and the exchanged Al ends 2.1 Å from the site that it was given, so the energy is that of what the swap turns into, and not of a plain pair of antisites. The distances that shorten by 0.4 Å or more, to under 3.6 Å, are 1 Al–F from 3.50 to 1.63 Å, 2 Al–F from 2.55 to 1.75 Å, 2 Al–F from 3.67 to 1.80 Å, 1 Al–F from 3.50 to 1.77 Å, 1 Al–F from 3.62 to 1.88 Å, 1 Al–F from 4.04 to 1.89 Å and 46 more, which may include new bonds. Besides, 2 F and 2 Al move by 1.9 to 3.0 Å.", "The crystal's gap in r²SCAN is 9.08 eV, and the swap leaves 14.0 electrons in it, about 1.0 eV above the valence band (from 0.5 to 1.4 eV in this cell), and 12.0 electrons in it, about 2.0 eV above the valence band (from 1.8 to 2.3 eV in this cell). Further filled levels lie up to about 0.2 eV above the valence band.", "A learned potential (PET-OMat) gave DFT its first guess. It also pushed the atoms around this pair to look for other minima, and the lowest that it reached in that way led DFT to the form that counts. Al–F (1.80 Å) doesn't count, since on relaxing one of the two atoms goes back to its own site. Al–F (3.62 Å) and Al–F (3.72 Å) don't count, since in that potential one of the two atoms goes back to its own site."]}, "run_times": {"this_property": ["The learned potential PET-OMat, relaxations of a supercell with an antisite pair, 2 runs (96 atoms): 61 s (1 defect position) and 2.9 min (3 defect positions) on 16 vCPUs.", "r²SCAN relaxation in a fixed cell, 3 runs (96 atoms, 8 k-points): from 3.5 min (6 steps) to 16 min (34 steps) on 16 vCPUs, summing to 25 min.", "r²SCAN single point, 5 runs (96 atoms): from 41 s (3×3×3 k-mesh) to 2.2 min (8 k-points, spin-polarised) on 16 vCPUs, summing to 6.7 min.", "r²SCAN single point, 2 runs (8 atoms): 3 s (96 k-points) and 4 s (324 k-points) on 4 vCPUs (AMD EPYC).", "Together these used 9.5 vCPU-hours.", "Its runs, timed or not, include those on the perfect crystal."]}}